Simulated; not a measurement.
{"formula": "Cs2U3MoO12", "space_group": "R-3m", "property": "relaxed structure and formation energy", "method": {"name": "r²SCAN+U (U = 1 eV on uranium and 2.7 eV on Mo)", "program": "dft", "known_error": "On oxides and halides of Ce and uranium in our tests, it missed measured formation enthalpies by 0.04 eV per atom on average."}, "notes": ["A learned potential took the relaxation's first steps, and DFT finished it. No distortion of lower symmetry was looked for, except any that an order of spins or orbitals brings, so the crystal may be unstable against one.", "The values with spin–orbit coupling rest on a further run, with no atom moved and the spins started along c. All the others leave it out.", "The hull is built from a list of measured and predicted phases of these elements, in the same method. Most of those were relaxed by a learned potential and then loosely by DFT, which in a few left the potential's cell as it was.", "The energies of the metals with a U, and of O₂, F₂ and Cl₂, each have a shift that is fitted to measured formation enthalpies.", "A label such as O1 counts that element's sites, in the structure's order.", "The formation energy is relative to bcc Cs, uranium's fitted energy, Mo's fitted energy and O₂'s fitted energy.", "Our list of phases has no other structure of this formula, so none was compared.", "Uranium has no stable isotope, so this crystal is radioactive.", "The formation energy isn't corrected for spin–orbit coupling.", "The gap in r²SCAN+U may be too narrow, but a U on Mo or W can also open a gap in a crystal that is really a metal.", "r²SCAN+U can choose the wrong magnetic order, or give one to a crystal that really has none."], "caution": "Some of these results are doubtful; see the notes after them.", "values": {"formation_energy_eV_per_atom": -2.867, "energy_above_hull_meV_per_atom": 67, "band_gap_eV": 0.85, "gap_is_direct": false, "least_direct_gap_eV": 0.96, "density_g_per_cm3": 6.37, "volume_Å3_per_atom": 18.35, "magnetic_order": "ferromagnetic", "kind_of_order_is_decided_in_this_method": true, "net_moment_μB_per_formula_unit": 2.0, "band_gap_with_spin_orbit_eV": 0.63, "dimensions_of_bonding": 3, "is_polar": false, "nearest_neighbours_Å": {"Mo–O": 2.01, "U–O": 2.01, "Cs–O": 3.38}, "neighbours": {"Cs": "9 O (3 at 3.38, 3 at 3.46 and 3 at 3.71 Å) [9 more O at 4.00 to 4.02 Å]", "U": "6 O (2 at 2.01 and 4 at 2.12 Å) [UO₆ octahedron]", "Mo": "6 O at 2.01 Å [MoO₆ octahedron]", "O1": "1 U at 2.01 Å, 1 Mo at 2.01 Å and 1 Cs at 3.46 Å", "O2": "2 U at 2.12 Å (137° apart) and 2 Cs at 3.38 and 3.71 Å"}, "shortest_distances_of_other_pairs_Å": {"U–Mo": 3.81, "U–U": 3.95}, "lowest_mixture_of_other_formulas": [{"formula": "Cs2UMoO7", "space_group": "Pbcm", "share_of_atoms": 0.611, "formation_energy_eV_per_atom": -2.589, "structure_is_from": "the Materials Project"}, {"formula": "U2O5", "space_group": "C2/c", "share_of_atoms": 0.389, "formation_energy_eV_per_atom": -3.477, "structure_is_by_analogy": true}], "energy_above_that_mixture_meV_per_atom": 67}, "structure": {"cell": {"a": 7.897, "c": 18.353}, "sites": [["Cs", "6c", 0, 0, 0.372], ["U", "9d", 0.5, 0, 0.5], ["Mo", "3a", 0, 0, 0], ["O", "18h", 0.1204, 0.8796, 0.9371], ["O", "18h", 0.127, 0.873, 0.1934]], "relaxed_in": "r²SCAN+U (U = 1 eV on uranium and 2.7 eV on Mo)", "before_relaxation": {"source": "a calculated one from the Alexandria database", "space_group": "R-3m", "cell": {"a": 7.95, "c": 18.636}, "sites": [["Cs", "6c", 0, 0, 0.3724], ["U", "9d", 0.5, 0, 0.5], ["Mo", "3a", 0, 0, 0], ["O", "18h", 0.1218, 0.8782, 0.9365], ["O", "18h", 0.1268, 0.8732, 0.1919]]}}, "notes_on_the_results": {"notes": ["Through its 6 O, U shares corners with 4 U (U–O–U 137°) and 2 Mo. Through its 6 O, Mo shares corners with 6 U. That count leaves out Cs.", "Occupations of the f and d shells' natural orbitals, out of 1 for each spin, with U = 2.7 eV on Mo and 1 eV on uranium: U, majority 0.33, 0.29, 0.25, 0.19, 0.14, 0.12, 0.00 and minority 0.32, 0.25, 0.24, 0.14, 0.13, 0.11, 0.00; Mo, majority 0.92 × 2, 0.36 × 2, 0.26 and minority 0.33 × 2, 0.20, 0.16 × 2.", "The electrons with a U may settle in several states, and this is the lowest that a search found in this cell.", "The band gap is indirect, from Γ to the zone-boundary point k = (0, 0, 1.5). Both edges of the gap belong to the majority spin. The least direct gap within one spin lies at Γ. Here k is in the reciprocal axes of the conventional cell."]}, "run_times": {"relaxation_and_ground_state": ["The learned potential PET-OMat, first guess at the structure, which DFT may not use (18 atoms): 8 s on 4 vCPUs (AMD EPYC).", "r²SCAN+U single point, 7 runs (18 atoms): from 15 s (50 k-points, light settings) to 32 s (4×4×4 k-mesh, spin-polarised, light settings) on 4 vCPUs (AMD EPYC), summing to 2.5 min.", "r²SCAN+U single point, 9 runs: from 56 s (18 atoms, 5×5×5 k-mesh, spin-polarised) to 8.9 min (72 atoms, 16 k-points, spin-polarised, light settings) on 16 vCPUs (Intel Xeon), summing to 25 min.", "r²SCAN+U single point (72 atoms, 64 k-points, spin-polarised): 16 min on 32 vCPUs (AMD EPYC).", "r²SCAN+U search for the lowest filling of the orbitals, 2 runs (18 atoms, 2×2×2 k-mesh, spin-polarised, light settings): 16 s to 2.0 min each on 4 vCPUs (AMD EPYC).", "r²SCAN+U relaxation, 3 runs (18 atoms): from 37 s (5×5×5 k-mesh, 3 steps) to 1.8 min (4×4×4 k-mesh, spin-polarised, 8 steps) on 16 vCPUs (Intel Xeon), summing to 3.5 min.", "r²SCAN+U single point with band energies, 3 runs (18 atoms, spin-polarised): from 26 s (50 k-points, bands at 14 k-points) to 86 s (256 k-points, bands at 61 k-points) on 16 vCPUs (Intel Xeon), summing to 3.0 min.", "r²SCAN+U+SOC single point with band energies, 2 runs (18 atoms, 50 k-points): 4.6 min (bands at 14 k-points) and 5.9 min (with a search for the band edges over many further k-points) on 16 vCPUs (Intel Xeon).", "Together these used 20 vCPU-hours."]}}